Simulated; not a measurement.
{"material": "amorphous Si₆₀C₄₀ at 2.468 g/cm³", "nominal_atomic_percent": {"C": 40.0, "Si": 60.0}, "how_its_cells_were_made": "Learned potentials (NEPs) cooled 6 melts of about 100 atoms (starting temperature 3200 to 3700 K) at 7.2 to 130 K/ps, at the stated density. Of several coolings of each, the amorphous one of lowest energy was annealed by the learned potential PET-MAD. The amorphous ones were 6 from the NEP fitted to PBEsol. VASP, in r²SCAN+rVV10 without spin, then relaxed each glass's atoms at 0 K. Springs hindered gas molecules from forming while it was hot. The density is an input. So fast a quench leaves far more dangling bonds than a real film has, and the composition may really crystallise or unmix.", "cell": "Number 2 of 5. One cell's values scatter about the glass's.", "atoms_in_the_cell": {"C": 40, "Si": 60}, "structure": {"method": "A learned potential's quench, last relaxed in r²SCAN+rVV10 by our DFT code.", "cubic_cell_side_angstrom": 11.337, "positions_angstrom": {"C": [[1.53, 0.28, 5.05], [3.87, 3.45, 0.92], [3.06, 8.84, 5.92], [5.24, 6.19, 1.38], [4.28, 4.7, 3.84], [3.33, 2.88, 6.2], [8.4, 9.28, 8.6], [4.04, 10.21, 9.36], [3.81, 2.18, 9.3], [5.56, 10.05, 4.21], [10.1, 4.67, 9.04], [4.64, 1.62, 3.44], [7.07, 1.59, 4.81], [8.85, 2.57, 6.69], [7.08, 0.6, 1.74], [4.5, 0.37, 0.5], [10.31, 1.42, 8.97], [4.96, 5.19, 9.75], [4.57, 5.8, 6.67], [6.39, 2.56, 10.68], [1.88, 3.25, 4.03], [7.73, 5.15, 11.09], [7.26, 4.97, 5.12], [4.53, 0.32, 6.64], [3.3, 7.66, 10.94], [1.9, 1.27, 1.77], [5.54, 7.39, 4.35], [7.11, 8.67, 1.97], [9.57, 11.17, 6.37], [8.22, 8.19, 5.71], [4.49, 10.24, 1.08], [6.34, 7.94, 10.41], [6.02, 3.22, 7.52], [2.97, 8.02, 2.73], [6.72, 3.7, 2.29], [7.39, 6.11, 8.04], [11.05, 8.83, 6.08], [5.74, 8.66, 7.25], [1.44, 10.95, 7.67], [0.39, 2.54, 6.88]], "Si": [[4.68, 9.0, 10.8], [1.37, 7.11, 3.49], [1.35, 8.14, 5.57], [1.58, 2.26, 5.6], [2.62, 9.65, 1.82], [9.42, 9.43, 10.24], [1.91, 4.97, 8.68], [4.13, 8.59, 4.21], [4.16, 7.62, 7.22], [3.48, 6.8, 1.28], [2.8, 10.81, 6.29], [7.22, 3.17, 6.0], [11.01, 5.13, 10.84], [8.99, 1.29, 5.23], [7.82, 8.35, 0.35], [3.75, 1.65, 1.71], [1.7, 8.68, 11.03], [10.39, 1.38, 3.1], [9.19, 9.39, 6.83], [6.45, 8.67, 5.37], [3.76, 2.99, 4.36], [8.27, 4.91, 9.29], [0.69, 1.31, 8.2], [7.23, 2.8, 8.96], [10.25, 0.56, 10.66], [2.38, 5.09, 4.3], [2.16, 4.5, 0.99], [1.99, 2.67, 9.58], [7.53, 3.43, 0.58], [6.49, 1.97, 3.03], [3.65, 0.54, 10.2], [5.41, 5.67, 4.99], [6.37, 7.15, 2.64], [8.86, 1.0, 7.86], [11.23, 6.1, 8.56], [6.99, 7.95, 8.58], [5.72, 5.07, 7.99], [10.29, 3.1, 7.85], [7.31, 10.94, 8.99], [4.71, 3.4, 10.5], [4.44, 2.13, 7.45], [5.27, 10.39, 7.89], [4.99, 4.49, 2.09], [2.99, 4.73, 6.58], [2.12, 10.2, 9.25], [8.86, 1.36, 1.25], [6.05, 6.12, 11.0], [11.03, 7.64, 10.33], [3.51, 6.49, 9.46], [6.16, 10.16, 2.32], [1.24, 0.04, 3.1], [5.41, 0.46, 4.88], [1.31, 1.08, 11.29], [8.16, 6.27, 6.28], [1.03, 2.84, 2.45], [0.12, 10.73, 6.2], [8.98, 6.13, 0.77], [7.64, 5.15, 3.19], [9.92, 7.56, 5.09], [6.29, 0.81, 0.03]]}}, "density": {"method": "It's an input.", "g_per_cm3": 2.47}, "pressure": {"method": "The static pressure at that density, in r²SCAN+rVV10 by our DFT code.", "known_error": "It was within 1.5 GPa of VASP's in 19 films. It depends on the quench, and isn't a prediction of a deposited film's stress.", "gpa": -9.3}, "thermal_conductivity": {"method": "Calculated by the harmonic theory of Allen and Feldman, in r²SCAN+rVV10 without spin, by our plane-wave PAW DFT code. That relaxed the cell's atoms again at its volume, to 0.003 eV/Å, and found its force constants by perturbation theory, at 500 eV and the k-point (¼, ¼, ¼). They were interpolated to 4×4×4 wavevectors. The long-ranged forces of the Born charges are left out in this cell, where the filled and empty levels at that k-point, which may be a defect's, lie within 0.5 eV, and the levels there are smeared by 0.05 eV. A mode's diffusivity sums its couplings to the others by the heat flux, and we gave that sum's delta function a Gaussian's standard deviation of 1.4 meV, which is four spacings of the lower half of the modes. The modes have Bose–Einstein statistics, and the structure is frozen at every temperature. Anharmonicity, the long free paths of sound waves, any electrons' heat and a film's interfaces are left out.", "known_error": "It failed its check, and can read far too low. For 17 films of silicon nitride, silicon and carbon at room temperature, it gave a median 0.7 of the measured value, and 0.4 to 1.0 for eight in ten. It told them apart no better than one constant does. Hydrogenated silicon came out at a third of the measured value, and a bulk diamond-like carbon at under a tenth. Three carbon films read 0.8 to 1.5 at room temperature, and 0.4 to 0.9 at 100 K.", "cautions": ["Some of these results are doubtful; see the notes after them."], "at_300_k_w_per_m_k": 0.907, "along_x_y_and_z_at_300_k_w_per_m_k": [0.772, 0.945, 1.0], "by_temperature_w_per_m_k": {"100 K": 0.407, "150 K": 0.617, "200 K": 0.756, "250 K": 0.846, "300 K": 0.907, "400 K": 0.978, "500 K": 1.02, "600 K": 1.04}, "notes_on_the_results": {"cautions": ["In this cell, halving or doubling the Gaussian changes the value at 100 K by 15%."]}}, "notes_on_the_results": {"remarks": ["One melt gave no relaxation. The relaxation stalled.", "The cells that count have small voids, as 2% of their volume lies over 2.5 Å from any atom."]}, "run_times": ["r²SCAN+rVV10 relaxation, perturbation theory and Allen–Feldman sums in our DFT code (100 atoms): 520 s on 16 vCPUs (AMD EPYC)."]}